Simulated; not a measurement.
{"formula": "LuMnO3", "space_group": "P6_3cm", "property": "the elastic constants, and the bulk, shear and Young's moduli", "method": {"name": "small strains, starting from the crystal as relaxed in r²SCAN", "program": "our DFT code", "run_in": "r²SCAN", "as_run": ["Our DFT code strained the relaxed crystal, in r²SCAN."], "in_general": "The cell is strained slightly along each independent direction, its atoms are relaxed, and the elastic constants are read from the stresses, in the ground state's own method and magnetic order. The moduli are Hill's means for a dense polycrystal at 0 K. They say how a perfect crystal gives at first, and nothing of when it yields or breaks. Our DFT code, VASP or ABINIT gives the forces and stresses, and our own scripts fit the constants to them. Outside our DFT code they also relax the atoms, and they correct VASP's stress for its cutoff."}, "notes": ["Our DFT code strained the relaxed crystal, in r²SCAN."], "structure": {"cell": {"a": 6.007, "c": 11.387}, "sites": [["Lu", "2a", 0, 0, 0], ["Lu", "4b", "1/3", "2/3", 0.0472], ["Mn", "6c", 0.3336, 0, 0.2769], ["O", "2a", 0, 0, 0.3021], ["O", "4b", "1/3", "2/3", 0.2557], ["O", "6c", 0.3037, 0, 0.1129], ["O", "6c", 0.3625, 0, 0.4405]], "relaxed_in": "r²SCAN", "starting_structure": "a measured one from the Crystallography Open Database"}, "values": {"bulk_modulus_in_GPa": 177, "shear_modulus_in_GPa": 80, "Young's_modulus_in_GPa": 210}, "notes_on_the_results": {"notes": ["Elastic constants in GPa (atoms relaxed under strains of about 1%, x along a and y in the plane of a and b, averaged over magnetic domains): C₁₁ = 241, C₁₂ = 125, C₁₃ = 133, C₃₃ = 363, C₄₄ = 105.", "A polycrystal, by Hill's mean: bulk modulus 177 GPa, shear modulus 80.5 GPa, Young's modulus 210 GPa, Poisson's ratio 0.30."], "on_the_method": {"caveats": ["Its ground state is ferrimagnetic by opposed spins, unequal in size or number, on sites that are all alike in the starting structure."]}}, "run_times": {"this_calculation": ["Our DFT code, r²SCAN relaxation in a fixed cell for the elastic constants, 7 runs (30 atoms, 75 k-points, spin-polarised): from 46 s (2 steps) to 5.3 min (6 steps) on 16 vCPUs, summing to 17 min."]}}